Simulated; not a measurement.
{"formula": "Nb5SnGe2", "space_group": "I4/mcm", "property": "relaxed structure and formation energy", "method": {"name": "r²SCAN", "program": "dft", "known_error": "On alloys and other crystals with few anions or none in our tests, it missed measured formation enthalpies by 0.05 eV per atom and volumes by 1.5% on average. Its competing phases and elements may have used any of our builds. Put on one zero, their energies agreed within 0.13 meV per atom in nine of ten, but about one magnetic run in fifty ended in another state."}, "notes": ["A learned potential took the relaxation's first steps, and DFT finished it. No distortion of lower symmetry was looked for, except any that an order of spins or orbitals brings, so the crystal may be unstable against one.", "The values with spin–orbit coupling rest on a further run, with no atom moved. All the others leave it out.", "The hull is built from a list of measured and predicted phases of these elements, in the same method. Most of those were relaxed by a learned potential and then loosely by DFT, which in a few left the potential's cell as it was.", "In our tests the cohesive energies of 22 transition metals missed by 0.4 eV per atom on average, and a compound carries its elements' errors in proportion.", "The states at the Fermi level are averaged over about 0.1 eV.", "A label such as Nb1 counts that element's sites, in the structure's order.", "The formation energy is relative to bcc Nb, grey Sn and diamond Ge.", "Our list of phases has no other structure of this formula, so none was compared.", "r²SCAN puts grey tin, the reference for Sn, about 0.1 eV per atom too far below white tin, the metal (against the real difference in Mehl et al., arXiv:2010.07168). So a metal's formation energy can be about 0.1 eV too high for each Sn atom, as our fit to measured intermetallics also finds, with a wide scatter. That changes its energy above the hull only where elemental Sn is a competing phase."], "values": {"formation_energy_eV_per_atom": -0.444, "energy_above_hull_meV_per_atom": 0, "cohesive_energy_eV_per_atom": 5.84, "band_gap_eV": 0.0, "states_at_fermi_level_per_eV_per_atom": 0.47, "unenhanced_sommerfeld_coefficient_mJ_per_K2_per_mol_of_atoms": 1.11, "density_g_per_cm3": 8.56, "volume_Å3_per_atom": 17.67, "magnetic_order": "none", "formation_energy_with_spin_orbit_eV_per_atom": -0.447, "band_gap_with_spin_orbit_eV": 0.0, "states_at_fermi_level_with_spin_orbit_per_eV_per_atom": 0.47, "dimensions_of_bonding": 3, "is_polar": false, "nearest_neighbours_Å": {"Ge–Ge": 2.64, "Nb–Ge": 2.65, "Nb–Sn": 2.86}, "neighbours": {"Nb1": "4 Ge at 2.65 Å, 2 Sn at 3.04 Å and 8 Nb at 3.13 Å", "Nb2": "3 Ge (1 at 2.66 and 2 at 2.70 Å), 2 Sn at 2.86 Å and 6 Nb at 3.06 to 3.32 Å", "Sn": "10 Nb (8 at 2.86 and 2 at 3.04 Å)", "Ge": "1 Ge at 2.64 Å and 8 Nb (2 at 2.65, 2 at 2.66 and 4 at 2.70 Å)"}, "lowest_mixture_of_other_formulas": [{"formula": "Nb5Ge3", "space_group": "I4/mcm", "share_of_atoms": 0.5, "formation_energy_eV_per_atom": -0.555, "structure_is_from": "Alexandria"}, {"formula": "Nb5Sn2Ge", "space_group": "I4/mcm", "share_of_atoms": 0.5, "formation_energy_eV_per_atom": -0.323, "structure_is_by_analogy": true}], "energy_above_that_mixture_meV_per_atom": -5}, "structure": {"cell": {"a": 6.82, "c": 12.158}, "sites": [["Nb", "4c", 0, 0, 0], ["Nb", "16l", 0.1592, 0.6592, 0.1469], ["Sn", "4a", 0, 0, 0.25], ["Ge", "8h", 0.3633, 0.8633, 0]], "relaxed_in": "r²SCAN", "before_relaxation": {"source": "a calculated one from the Alexandria database", "space_group": "I4/mcm", "cell": {"a": 6.851, "c": 12.23}, "sites": [["Nb", "4c", 0, 0, 0], ["Nb", "16l", 0.1589, 0.6589, 0.1477], ["Sn", "4a", 0, 0, 0.25], ["Ge", "8h", 0.3629, 0.8629, 0]]}}, "notes_on_the_results": {"notes": ["The relaxed crystal is itself among the listed phases, one from Alexandria.", "No lower state came from starting with parallel spins."]}, "run_times": {"relaxation_and_ground_state": ["The learned potential PET-MAD, first guess at the structure, which DFT may not use (16 atoms): 10 s on 4 vCPUs (AMD EPYC).", "r²SCAN single point, 5 runs (16 atoms): from 7 s (5×5×5 k-mesh, light settings) to 21 s (32 k-points, spin-polarised) on 4 vCPUs, summing to 71 s.", "r²SCAN relaxation (16 atoms, 147 k-points, 5 steps): 9 s on 16 vCPUs (AMD EPYC).", "r²SCAN single point with band energies (16 atoms, 200 k-points, bands at 90 k-points): 13 s on 16 vCPUs (Intel Xeon).", "r²SCAN single point with density of states (16 atoms, 75 k-points, 600-point k-mesh for the density of states): 25 s on 16 vCPUs (Intel Xeon).", "r²SCAN+SOC single point with density of states (16 atoms, 75 k-points, 600-point k-mesh for the density of states): 43 s on 16 vCPUs (Intel Xeon).", "Together these used 29 vCPU-minutes."]}}